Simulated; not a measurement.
{"film": "borophosphosilicate glass with three B and two P to 14 Si", "guest": "Ir", "method": "Plane-wave PAW DFT in our DFT code, at Γ, in fixed periodic cells with one added atom of the guest. Many starts were proposed by a learned potential, and r²SCAN found every structure here, with a cutoff of 330 eV, coarse grids and a held total spin. Energies are single points at those structures, with a free spin and the program's search for lower electronic states, in r²SCAN, r²SCAN+rVV10 and PBEsol at 570 eV, and in HSE06 and DD-PBE0 at 510 eV. (The cutoffs are smooth, and the program's warnings quote their upper ends, 10% higher.) Another method may prefer another site, spin or path than r²SCAN's. DD-PBE0 is PBE0 with 1/ε∞ of exact exchange, here 0.46. A full shell with a wide gap was tested for a magnetic state only in r²SCAN. There is no spin–orbit coupling, and no thermal or zero-point term. A cell's highest filled and lowest empty Kohn–Sham levels are given where they lie at the guest, shifted for its images, which can put them outside the gap.", "cells": "The film is modelled by 5 periodic cells, with no surface, which were chosen from 12 for a low energy and a wide gap. Each was built from chosen groups, with no dangling bond, by Wooten, Winer and Weaire's bond switching on our own rough springs, at a chosen 2.18 g/cm³, so its chemistry is assumed, and a deposited film has more defects. The learned potential PET-MAD-S 1.6 then relaxed each, with or without a brief anneal, and kept whichever of 40 or more local disturbances lowered it, and r²SCAN+rVV10 relaxed it to zero stress. This record uses 2 of them.", "check_against_measurements": "We found no measured energy of solution or charge level to check these against. Ten ions' bonds in silica, two silicate glasses and As₂Se₃ were a mean of 3.7% from those in X-ray absorption, and mostly too long, which missed our mark of 3%. The measured ions have compensating charges nearby, which these lack, and six are in a glass of another composition.", "known_errors": "Cells scatter by a median 0.14 eV, and in 10 trials another seed's first search moved the stablest energy by a mean of 0.15 eV (each about 6% of a typical one), and at worst by 0.65 eV. In cells four times as large, 9 energies at charge +1 moved by a mean of 0.02 eV (about 1%), 16 at +2 by 0.10 eV (2%), and 10 at higher charges by 0.25 eV (5%), and at worst by 0.53 eV. About a tenth of charged sites have a potential that is centred away from the guest, and can be further off. VASP's r²SCAN, at the same structures, differed from 21 energies of solution by a mean of 0.04 eV (1.5%). A search twice as hard found a site over 0.1 eV lower for 16 of 81 charges, and ended that much higher for 3. Real films have rarer and deeper sites, and other defects, than a few small cells do, and their density may differ.", "film_alone": {"atoms_in_a_cell": {"Si": 28, "B": 6, "P": 4, "O": 75}, "density_g_per_cm3": 2.26, "r²SCAN_permittivity_at_Γ_as_a_median_of_three_cells": {"static": 3.95, "optical": 2.19}, "gap_at_Γ_eV": {"r²SCAN": 5.89, "r²SCAN+rVV10": 5.76, "PBEsol": 5.25, "HSE06": 7.01, "DD-PBE0": 9.91}}, "definitions": "An energy of solution is that of moving one atom from its own crystal (fcc Ir, relaxed in each semilocal method on a dense mesh), or from the vacuum, to the lowest site found in a cell. Any electrons go to or from the middle of that method's gap. A real contact sets another Fermi level, and each eV higher adds the charge × 1 eV, so a negative energy needn't mean that the metal dissolves. A charge is the whole cell's, and needn't be the guest's oxidation state. Its images are corrected by Kumagai and Oba's scheme. Charges from −1 to +3 were tried. A learned potential relaxed over 100 starts in a cell, in its voids and its bonds, and at each charge r²SCAN relaxed the lowest few and some others. The guest replaces no atom, so a slow reaction with the film could end lower. A charge has values only if r²SCAN leaves no loose electron, hole or spin in the film in at least half of the cells, though the film's own bonds may take up or give a pair of electrons. A level under 0 or over the gap lies in a band. Two of the film's atoms count as bonded up to 0.33 Å over their covalent radii's sum, unless both are Si, Ge, B or P and they share two or more N, O or C neighbours. A bond is listed as broken or made only if their distance also changes by over 0.5 Å, and a metal's contacts with metals, Si or Ge aren't listed.", "stablest_charge_at_mid-gap": {"r²SCAN": "0", "r²SCAN+rVV10": "0", "PBEsol": "0", "HSE06": "0", "DD-PBE0": "+1"}, "its_mean_energy_of_solution_eV": {"from_its_crystal": {"r²SCAN": 4.13, "r²SCAN+rVV10": 4.17, "PBEsol": 4.63}, "from_the_free_atom": {"r²SCAN": -2.98, "r²SCAN+rVV10": -3.41, "PBEsol": -3.74, "HSE06": -2.33, "DD-PBE0": -2.19}}, "references'_moments_μB": {"the_free_atom": 3.0}, "mean_charge_levels_over_the_valence_edge_eV": {"r²SCAN": {"+3/+2": -0.39, "+2/+1": 1.08, "+1/0": 1.9, "0/−1": 3.85}, "r²SCAN+rVV10": {"+3/+2": -0.34, "+2/+1": 1.08, "+1/0": 1.87, "0/−1": 3.83}, "PBEsol": {"+3/+2": -0.14, "+2/+1": 1.01, "+1/0": 1.3, "0/−1": 3.16}, "HSE06": {"+3/+2": 0.3, "+2/+1": 1.98, "+1/0": 2.99, "0/−1": 4.75}, "DD-PBE0": {"+3/+2": 1.71, "+2/+1": 3.8, "+1/0": 5.16, "0/−1": 6.79}}, "methods_agree_on": {"the_stablest_charge": false, "the_sign_from_its_crystal": true, "the_sign_from_the_free_atom": true}, "by_charge": {"−1": {"mean_from_its_crystal_eV": {"r²SCAN": 5.03, "r²SCAN+rVV10": 5.11, "PBEsol": 5.16}, "mean_from_the_free_atom_eV": {"r²SCAN": -2.07, "r²SCAN+rVV10": -2.46, "PBEsol": -3.21, "HSE06": -1.09, "DD-PBE0": -0.15}, "r²SCAN_lowest_sites": {"cell 1": {"from_its_crystal_eV": 4.94, "charge_correction_in_that_eV": 0.3, "film's_bonds_changed": {"broken": {"Si–O": 2}, "made": {"B–O": 1}}, "neighbours_Å": "O 1.97, O 2.08, Si 2.23, Si 2.28", "guest's_Bader_charge_e": -0.67, "cell's_moment_μB": 0, "highest_filled_level": {"over_the_film's_valence_edge_eV": 2.77, "share_on_the_guest": 0.65}, "lowest_empty_level": {"over_the_film's_valence_edge_eV": 5.96, "share_on_the_guest": 0.47}, "atoms_within_3.6_Å_of_the_guest_xyz": "O 0.90 1.75 -0.14; O -1.37 -1.56 -0.03; Si 1.78 -0.89 -1.01; Si 0.58 -0.65 2.11; O -1.35 2.07 1.96; O -0.52 -1.75 2.58; O 0.56 0.67 3.05; O 1.32 -2.01 -2.09; O 2.71 0.19 -1.84; O 2.85 -1.67 -0.05; P -1.51 -3.04 -0.08; Si 1.18 3.08 -0.92; O 2.04 -1.36 2.40; O 3.22 0.57 1.18; O -1.18 -1.68 -2.95"}, "cell 2": {"from_its_crystal_eV": 5.12, "charge_correction_in_that_eV": 0.42, "film's_bonds_changed": {"broken": {"P–O": 1}}, "neighbours_Å": "O 2.04, P 2.12, O 2.18, O 2.66", "guest's_Bader_charge_e": 0.03, "cell's_moment_μB": 0, "highest_filled_level": {"over_the_film's_valence_edge_eV": 4.49, "share_on_the_guest": 0.82}, "atoms_within_3.6_Å_of_the_guest_xyz": "O -0.02 1.39 -1.49; P -2.08 0.44 -0.02; O 0.51 -1.43 1.57; O 2.43 -0.03 -1.07; Si 0.53 2.69 -0.79; O -2.54 0.41 -1.61; O 2.02 2.41 -0.12; O -3.05 -0.80 0.38; O -2.66 1.64 0.61; Si 3.14 1.33 -0.50; P 0.42 -1.66 3.02; O -0.39 3.45 0.34; Si 2.52 -1.22 -2.16"}}}, "0": {"mean_from_its_crystal_eV": {"r²SCAN": 4.13, "r²SCAN+rVV10": 4.17, "PBEsol": 4.63}, "mean_from_the_free_atom_eV": {"r²SCAN": -2.98, "r²SCAN+rVV10": -3.41, "PBEsol": -3.74, "HSE06": -2.33, "DD-PBE0": -1.98}, "r²SCAN_lowest_sites": {"cell 1": {"from_its_crystal_eV": 4.05, "film's_bonds_changed": {"broken": {"Si–O": 1}}, "neighbours_Å": "O 1.91, O 2.03, Si 2.19", "guest's_Bader_charge_e": -0.06, "cell's_moment_μB": 1.0, "guest's_Hirshfeld_moment_μB": 0.84, "highest_filled_level": {"over_the_film's_valence_edge_eV": 2.37, "share_on_the_guest": 0.65}, "lowest_empty_level": {"over_the_film's_valence_edge_eV": 3.95, "share_on_the_guest": 0.76}, "atoms_within_3.6_Å_of_the_guest_xyz": "O 0.91 1.68 -0.05; O -1.23 -1.59 0.27; Si 1.80 -0.94 -0.82; O -1.23 1.91 2.12; O 1.47 -2.10 -1.93; O 2.69 -1.73 0.32; O 2.87 0.08 -1.58; P -1.40 -3.07 0.21; Si 1.28 3.04 -0.74; O 0.70 0.58 3.26; O -2.17 1.49 -2.21; O -1.10 -1.87 -2.71; O -0.27 -1.88 3.02"}, "cell 2": {"from_its_crystal_eV": 4.2, "film's_bonds_changed": {"broken": {"P–O": 1}}, "neighbours_Å": "O 1.95, O 2.09, P 2.18", "guest's_Bader_charge_e": 0.47, "cell's_moment_μB": 1.0, "guest's_Hirshfeld_moment_μB": 0.85, "highest_filled_level": {"over_the_film's_valence_edge_eV": 1.85, "share_on_the_guest": 0.62}, "lowest_empty_level": {"over_the_film's_valence_edge_eV": 3.26, "share_on_the_guest": 0.78}, "atoms_within_3.6_Å_of_the_guest_xyz": "O -0.04 1.43 -1.32; O 0.45 -1.31 1.56; P -2.14 0.41 -0.07; O 2.44 0.02 -1.15; Si 0.59 2.80 -0.78; O -2.51 0.42 -1.64; O -3.00 -0.87 0.32; O -2.65 1.59 0.64; O 2.05 2.42 -0.12; P 0.40 -1.64 3.02; Si 3.18 1.35 -0.55; O -0.35 3.51 0.34; Si 2.56 -1.20 -2.19"}}}, "+1": {"mean_from_its_crystal_eV": {"r²SCAN": 5.17, "r²SCAN+rVV10": 5.18, "PBEsol": 5.96}, "mean_from_the_free_atom_eV": {"r²SCAN": -1.93, "r²SCAN+rVV10": -2.39, "PBEsol": -2.42, "HSE06": -1.83, "DD-PBE0": -2.19}, "r²SCAN_lowest_sites": {"cell 1": {"from_its_crystal_eV": 4.98, "charge_correction_in_that_eV": 0.39, "film's_bonds_changed": "none", "neighbours_Å": "O 2.01, O 2.03, O 2.51", "guest's_Bader_charge_e": 0.67, "cell's_moment_μB": 2.0, "guest's_Hirshfeld_moment_μB": 1.75, "highest_filled_level": {"over_the_film's_valence_edge_eV": 1.78, "share_on_the_guest": 0.79}, "lowest_empty_level": {"over_the_film's_valence_edge_eV": 3.2, "share_on_the_guest": 0.81}, "atoms_within_3.6_Å_of_the_guest_xyz": "O -0.34 1.44 -1.35; O 0.54 -1.60 1.12; O -1.77 -1.48 -0.97; O 2.97 1.02 -0.14; O 0.48 -2.02 -2.37; Si -1.09 -1.73 -2.43; P 0.33 -3.08 1.08; O 2.76 -1.43 -1.23; P -0.90 2.53 -2.19; Si -2.35 -2.60 0.07"}, "cell 2": {"from_its_crystal_eV": 5.37, "charge_correction_in_that_eV": 0.4, "film's_bonds_changed": "none", "neighbours_Å": "O 2.06, O 2.16, O 2.32", "guest's_Bader_charge_e": 0.65, "cell's_moment_μB": 2.0, "guest's_Hirshfeld_moment_μB": 1.74, "highest_filled_level": {"over_the_film's_valence_edge_eV": 1.22, "share_on_the_guest": 0.8}, "lowest_empty_level": {"over_the_film's_valence_edge_eV": 2.62, "share_on_the_guest": 0.86}, "atoms_within_3.6_Å_of_the_guest_xyz": "O 0.92 1.76 -0.54; O -1.26 -1.50 0.91; O 0.29 -1.33 -1.88; Si -2.41 -0.26 0.99; O 0.26 0.17 3.01; O -3.01 0.19 -0.45; O -2.06 0.90 2.06; P 1.66 1.88 -1.84; O -1.59 0.93 -2.56; O 2.55 0.64 -2.01; Si -2.73 1.35 -1.52; Si -0.83 1.38 3.01; Si -1.67 -3.05 0.51"}}}, "+2": {"mean_from_its_crystal_eV": {"r²SCAN": 7.04, "r²SCAN+rVV10": 6.98, "PBEsol": 7.58}, "mean_from_the_free_atom_eV": {"r²SCAN": -0.07, "r²SCAN+rVV10": -0.59, "PBEsol": -0.8, "HSE06": -0.31, "DD-PBE0": -1.03}, "r²SCAN_lowest_sites": {"cell 1": {"from_its_crystal_eV": 6.92, "charge_correction_in_that_eV": 1.56, "film's_bonds_changed": "none", "neighbours_Å": "O 1.99, O 1.99, O 2.44, O 2.53", "guest's_Bader_charge_e": 1.25, "cell's_moment_μB": 3.0, "guest's_Hirshfeld_moment_μB": 2.47, "highest_filled_level": {"over_the_film's_valence_edge_eV": -0.82, "share_on_the_guest": 0.69}, "lowest_empty_level": {"over_the_film's_valence_edge_eV": 0.26, "share_on_the_guest": 0.75}, "atoms_within_3.6_Å_of_the_guest_xyz": "O -0.52 1.53 -1.15; O 0.43 -1.49 1.25; O -1.94 -1.29 -0.72; O 0.33 -1.64 -1.90; O 2.74 1.11 0.06; Si -1.27 -1.59 -2.21; O 2.66 -1.34 -0.98; P 0.20 -2.99 1.22; P -1.05 2.64 -2.01; Si 1.91 -1.88 -2.28; Si -2.51 -2.47 0.29; O -1.51 -0.35 -3.19"}, "cell 2": {"from_its_crystal_eV": 7.15, "charge_correction_in_that_eV": 1.6, "film's_bonds_changed": "none", "neighbours_Å": "O 1.97, O 2.04, O 2.04, O 2.22", "guest's_Bader_charge_e": 1.12, "cell's_moment_μB": 1.0, "guest's_Hirshfeld_moment_μB": 0.84, "highest_filled_level": {"over_the_film's_valence_edge_eV": -0.67, "share_on_the_guest": 0.77}, "lowest_empty_level": {"over_the_film's_valence_edge_eV": 0.5, "share_on_the_guest": 0.77}, "atoms_within_3.6_Å_of_the_guest_xyz": "O 0.81 1.69 -0.61; O 0.51 -1.03 -1.69; O -1.21 -1.46 0.76; O -1.26 0.88 1.61; Si -2.33 -0.19 0.96; O -2.98 0.25 -0.44; P 1.64 1.94 -1.86; O -1.65 1.11 -2.63; O 0.60 0.30 3.29; Si -0.50 1.43 3.02; O 2.60 0.75 -2.03; P 1.13 -2.05 -2.57; Si -2.78 1.44 -1.52; Si -1.65 -3.04 0.46"}}}, "+3": {"mean_from_its_crystal_eV": {"r²SCAN": 10.37, "r²SCAN+rVV10": 10.2, "PBEsol": 10.35}, "mean_from_the_free_atom_eV": {"r²SCAN": 3.27, "r²SCAN+rVV10": 2.62, "PBEsol": 1.97, "HSE06": 2.9, "DD-PBE0": 2.22}, "r²SCAN_lowest_sites": {"cell 1": {"from_its_crystal_eV": 10.08, "charge_correction_in_that_eV": 3.35, "film's_bonds_changed": {"broken": {"Si–O": 1}, "made": {"Si–O": 1}}, "neighbours_Å": "O 2.06, O 2.06, O 2.07, O 2.11, O 2.14, O 2.15", "guest's_Bader_charge_e": 1.55, "cell's_moment_μB": 0, "lowest_empty_level": {"over_the_film's_valence_edge_eV": 0.38, "share_on_the_guest": 0.62}, "atoms_within_3.6_Å_of_the_guest_xyz": "O 1.51 -1.38 0.15; O -0.71 -1.64 -1.02; O -1.50 1.42 -0.12; O 0.72 0.76 -1.83; O -0.56 -1.12 1.74; O 1.47 1.08 1.15; Si 0.87 -2.19 -1.19; Si 2.42 -0.33 1.15; Si -2.43 -1.61 -1.13; P 1.69 0.05 -2.76; O 1.67 -1.48 -2.42; O -3.04 -1.32 0.32; P -2.09 2.53 -0.96; P -0.74 -2.56 2.16; O -2.66 -0.40 -2.16; Si 1.83 2.76 1.20"}, "cell 2": {"from_its_crystal_eV": 10.67, "charge_correction_in_that_eV": 3.41, "film's_bonds_changed": {"broken": {"Si–O": 1}, "made": {"Si–O": 1}}, "neighbours_Å": "O 1.89, O 1.95, O 2.07, O 2.09, O 2.51", "guest's_Bader_charge_e": 1.56, "cell's_moment_μB": 2.0, "guest's_Hirshfeld_moment_μB": 1.47, "highest_filled_level": {"over_the_film's_valence_edge_eV": -1.49, "share_on_the_guest": 0.62}, "lowest_empty_level": {"over_the_film's_valence_edge_eV": -0.49, "share_on_the_guest": 0.62}, "atoms_within_3.6_Å_of_the_guest_xyz": "O -1.20 -1.36 -0.55; O 1.56 -1.09 -0.44; O -1.65 1.04 0.70; O 1.17 1.67 0.47; O -0.54 -0.58 2.38; O -1.17 2.04 -1.55; Si -1.56 0.73 2.33; Si -2.13 2.29 -0.30; P 2.14 2.26 -0.54; P 2.06 -1.74 -1.71; O 0.53 0.83 -3.10; Si -2.63 -2.12 -0.30; Si 0.02 2.28 -2.60; O 3.13 1.15 -0.91; O 1.12 -1.65 -2.93; O 1.36 2.82 -1.77"}}}}, "run_times": ["the guest's starting places, by geometry alone, 2 runs: 11 to 12 s each on 4 vCPUs (Intel Xeon).", "relaxations with a learned potential, and not DFT, 20 runs (114 atoms): 7 to 30 s each on one shared H100.", "relaxations at each charge, in r²SCAN at the searches' cutoff, in our DFT code, 2 runs (114 atoms): 391 to 446 s each on one H100.", "single points in r²SCAN, then r²SCAN+rVV10, then PBEsol, with the search for lower states, in our DFT code, 12 runs (113 to 114 atoms): 68 to 560 s each on 8 vCPUs (AMD EPYC, AMD EPYC 9755, Intel Xeon, Intel Xeon Platinum 8259CL).", "single points in HSE06, then DD-PBE0, with the search for lower states, in our DFT code, 2 runs (113 atoms): 15 to 17 s each on one H200.", "single points in HSE06, then DD-PBE0, with the search for lower states, in our DFT code, 10 runs (114 atoms): 39 to 64 s each on one H100.", "relaxations of the film with the guest taken out, in r²SCAN at the searches' cutoff, in our DFT code, 2 runs (113 atoms): 474 to 541 s each on 4 vCPUs (AMD EPYC 9755).", "single points in r²SCAN, with the search for lower states, in our DFT code, 2 runs (113 atoms): 46 to 133 s each on 8 vCPUs (AMD EPYC 9755).", "relaxations at each charge, in r²SCAN at the searches' cutoff, in our DFT code (114 atoms): 1,500 s on 4 vCPUs (AMD EPYC 9755).", "the free atom in r²SCAN, in our DFT code (1 atoms): 272 s on 8 vCPUs (AMD EPYC).", "the free atom in r²SCAN+rVV10, in our DFT code (1 atoms): 353 s on 8 vCPUs (AMD EPYC).", "the free atom in PBEsol, in our DFT code (1 atoms): 389 s on 8 vCPUs (AMD EPYC).", "the free atom in HSE06, in our DFT code (1 atoms): 138 s on 8 vCPUs (AMD EPYC).", "the free atom in DD-PBE0, in our DFT code (1 atoms): 165 s on 8 vCPUs (AMD EPYC).", "the guest's own crystal, relaxed in r²SCAN, in our DFT code (1 atoms): 13 s on 8 vCPUs (AMD EPYC).", "the guest's own crystal, relaxed in r²SCAN+rVV10, in our DFT code (1 atoms): 15 s on 8 vCPUs (AMD EPYC).", "the guest's own crystal, relaxed in PBEsol, in our DFT code (1 atoms): 10 s on 8 vCPUs (AMD EPYC)."]}